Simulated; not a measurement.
{"formula": "Sc6SnSi2", "space_group": "Immm", "property": "relaxed structure and formation energy", "method": {"name": "r²SCAN", "program": "dft", "known_error": "On alloys and other crystals with few anions or none in our tests, it missed measured formation enthalpies by 0.05 eV per atom and volumes by 1.5% on average. Its competing phases and elements may have used any of our builds. Put on one zero, their energies agreed within 0.13 meV per atom in nine of ten, but about one magnetic run in fifty ended in another state."}, "notes": ["A learned potential took the relaxation's first steps, and DFT finished it. No distortion of lower symmetry was looked for, except any that an order of spins or orbitals brings, so the crystal may be unstable against one.", "The values with spin–orbit coupling rest on a further run, with no atom moved and the spins started along c. All the others leave it out.", "The hull is built from a list of measured and predicted phases of these elements, in the same method. Most of those were relaxed by a learned potential and then loosely by DFT, which in a few left the potential's cell as it was.", "In our tests the cohesive energies of 22 transition metals missed by 0.4 eV per atom on average, and a compound carries its elements' errors in proportion.", "The states at the Fermi level are averaged over about 0.1 eV.", "A label such as Sc1 counts that element's sites, in the structure's order.", "The formation energy is relative to hcp Sc (ferromagnetic in r²SCAN, unlike the real metal; the moments lower that metal by about 40 meV per Sc atom), grey Sn and diamond Si.", "Our list of phases has no other structure of this formula, so none was compared.", "r²SCAN puts grey tin, the reference for Sn, about 0.1 eV per atom too far below white tin, the metal (against the real difference in Mehl et al., arXiv:2010.07168). So a metal's formation energy can be about 0.1 eV too high for each Sn atom, as our fit to measured intermetallics also finds, with a wide scatter. That changes its energy above the hull only where elemental Sn is a competing phase."], "caution": "Some of these results are doubtful; see the notes after them.", "values": {"formation_energy_eV_per_atom": -0.654, "energy_above_hull_meV_per_atom": 51, "cohesive_energy_eV_per_atom": 4.74, "band_gap_eV": 0.0, "states_at_fermi_level_per_eV_per_atom": 0.64, "unenhanced_sommerfeld_coefficient_mJ_per_K2_per_mol_of_atoms": 1.51, "density_g_per_cm3": 3.86, "volume_Å3_per_atom": 21.25, "magnetic_order": "antiferromagnetic", "kind_of_order_is_decided_in_this_method": true, "net_moment_μB_per_formula_unit": 0.0, "formation_energy_with_spin_orbit_eV_per_atom": -0.654, "band_gap_with_spin_orbit_eV": 0.0, "states_at_fermi_level_with_spin_orbit_per_eV_per_atom": 0.64, "dimensions_of_bonding": 3, "is_polar": false, "nearest_neighbours_Å": {"Si–Si": 2.37, "Sc–Si": 2.67, "Sc–Sn": 3.0}, "neighbours": {"Sc1": "2 Si at 2.77 and 2.94 Å, 2 Sn at 3.01 and 3.10 Å and 9 Sc at 3.23 to 3.61 Å", "Sc2": "3 Si (1 at 2.67 and 2 at 2.79 Å), 1 Sn at 3.14 Å and 10 Sc at 3.23 to 3.60 Å", "Sc3": "3 Si (2 at 2.82 and 1 at 2.89 Å), 2 Sn at 3.00 and 3.34 Å and 9 Sc at 3.30 to 3.60 Å", "Sn1": "8 Sc (4 at 3.00 and 4 at 3.01 Å) and 2 Si at 3.18 Å", "Sn2": "12 Sc (4 at 3.10, 4 at 3.14 and 4 at 3.34 Å) [icosahedron]", "Si1": "1 Si at 2.48 Å, 8 Sc (2 at 2.77, 4 at 2.79 and 2 at 2.89 Å) and 1 Sn at 3.18 Å", "Si2": "1 Si at 2.37 Å and 8 Sc (2 at 2.67, 4 at 2.82 and 2 at 2.94 Å)"}, "lowest_mixture_of_other_formulas": [{"formula": "Sc5Si3", "space_group": "P6_3/mcm", "share_of_atoms": 0.593, "formation_energy_eV_per_atom": -0.81, "structure_is_from": "the Materials Project"}, {"formula": "Sc3Sn", "space_group": "P6_3/mmc", "share_of_atoms": 0.333, "formation_energy_eV_per_atom": -0.509, "structure_is_from": "the Materials Project"}, {"formula": "Sc5Sn3", "space_group": "P6_3/mcm", "share_of_atoms": 0.074, "formation_energy_eV_per_atom": -0.753, "structure_is_from": "the Materials Project"}], "energy_above_that_mixture_meV_per_atom": 51}, "structure": {"cell": {"a": 8.783, "b": 8.848, "c": 9.846}, "sites": [["Sc", "8l", 0, 0.2042, 0.2443], ["Sc", "8m", 0.297, 0, 0.3224], ["Sc", "8n", 0.282, 0.191, 0], ["Sn", "2a", 0, 0, 0], ["Sn", "2c", 0.5, 0.5, 0], ["Si", "4g", 0, 0.3599, 0], ["Si", "4j", 0.5, 0, 0.1205]], "relaxed_in": "r²SCAN", "before_relaxation": {"source": "a calculated one from the Alexandria database", "space_group": "Immm", "cell": {"a": 8.805, "b": 8.922, "c": 9.731}, "sites": [["Sc", "8l", 0, 0.2066, 0.2444], ["Sc", "8m", 0.2969, 0, 0.3224], ["Sc", "8n", 0.2803, 0.1872, 0], ["Sn", "2a", 0, 0, 0], ["Sn", "2c", 0.5, 0.5, 0], ["Si", "4g", 0, 0.3612, 0], ["Si", "4j", 0.5, 0, 0.1207]]}}, "notes_on_the_results": {"notes": ["DFT often gives a metal weak moments that the real one lacks, so this one's may not be real."]}, "run_times": {"relaxation_and_ground_state": ["The learned potential PET-MAD, first guess at the structure, which DFT may not use (18 atoms): 9 s on 4 vCPUs (AMD EPYC).", "r²SCAN single point, 2 runs (18 atoms): 13 s (96 k-points, light settings) and 24 s (3×3×3 k-mesh, spin-polarised) on 4 vCPUs (AMD EPYC).", "r²SCAN single point, 23 runs (spin-polarised): from 14 s (18 atoms, 96 k-points, light settings) to 2.9 min (36 atoms, 128 k-points) on 16 vCPUs, summing to 15 min.", "r²SCAN relaxation, 2 runs (spin-polarised): 35 s (36 atoms, 54 k-points, 5 steps) and 53 s (18 atoms, 108 k-points, 7 steps) on 16 vCPUs (AMD EPYC).", "r²SCAN single point with band energies (36 atoms, 128 k-points, bands at 93 k-points, spin-polarised): 2.1 min on 16 vCPUs (AMD EPYC).", "r²SCAN single point with density of states (36 atoms, 36 k-points, 288-point k-mesh for the density of states, spin-polarised): 57 s on 16 vCPUs (AMD EPYC).", "r²SCAN+SOC single point with density of states (36 atoms, 36 k-points, 288-point k-mesh for the density of states): 4.3 min on 16 vCPUs (AMD EPYC).", "Together these used 6.3 vCPU-hours."]}}